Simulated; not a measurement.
{"formula": "Fr2MnI6", "space_group": "Fm-3m", "property": "orbital make-up of the electronic states", "method": {"name": "r²SCAN+U+rVV10 (U = 1.7 eV on Mn), with Löwdin's projections of the states", "program": "our DFT code", "known_error": "In our tests on eleven compounds of Cr to Ni, VASP's U, which acts on other orbitals than our DFT code's, gave the d states 1 to 9 points more of the valence edge, in one made the lowest empty state another band's, and moved the d states' centre up by up to 0.4 eV and the anion's p down by up to 0.6 in the five where those were compared, while another choice of orbitals often changes a share by 10 to 60% of itself."}, "notes": ["Our DFT code projects the states on free atoms' orbitals, made orthogonal by Löwdin's method, and our own script averages over energy, so counts and shares are approximate.", "A shell's centre is the mean energy of the middle 80% of its filled states, over all its element's atoms, and its marks are the means around their 10% and 90% points. Its count includes its share of the bonds, so a formally empty shell has one too.", "Energies are from the Fermi level, and states are counted down to −12 eV, or −17 for I 5p. A shell may have gaps between its marks, so its centre is a mean and needn't be a level. Weight in a distant band can pull a mark far out, and the centre too.", "The U lowers the filled states of the shell that it acts on and raises the empty ones, so these figures depend on its size.", "Densities of states are of both spins, and are converged to about 5%, except beside narrow peaks and in dips. Those at the Fermi level are averaged over about 0.1 eV, so beside a steep edge they take in its tail.", "The empty d shell of Fr isn't projected on, though those of Ca, Sr and Ba are. So the other atoms' figures take in part of that weight, and can read up to about a fifth higher than they would beside one of those three.", "The rest of the states lies in shells that aren't named, such as most elements' outer s, or in no orbital, as between the atoms. Most metals' empty p shells aren't projected on, so their neighbours' counts and shares take in part of that weight.", "These states are calculated without spin–orbit coupling, which would split I 5p.", "The remaining notes are on the crystal's structure and ground state.", "Nearly all the compounds of Fr from which the hull is built are copies of like elements' compounds, so a missing competing phase is likelier than usual.", "r²SCAN+U+rVV10 can choose the wrong magnetic order, or give one to a crystal that really has none."], "caution": "The crystal's structure or ground state is in some doubt; see the notes after the results.", "values": {"filled_shells": {"Mn 3d": {"electrons_per_atom": 5.3, "centre_eV": -4.14, "lower_mark_eV": -4.4, "upper_mark_eV": -2.1}, "I 5p": {"electrons_per_atom": 5.4, "centre_eV": -1.45, "lower_mark_eV": -3.1, "upper_mark_eV": -0.3}}, "states_at_the_fermi_level_per_eV_per_atom": 0.56, "mean_states_per_eV_per_atom_in_ranges_from_the_fermi_level": {"−1.5 to 0 eV": 1.38, "−0.3 to 0 eV": 1.07, "0 to 0.3 eV": 0.26, "0 to 1.5 eV": 0.15}, "shares_at_the_fermi_level_percent": {"I 5p": 96, "Mn 3d": 3, "the rest": 1}, "states_at_the_fermi_level_per_eV_per_atom_of_its_element": {"Mn 3d": 0.13, "I 5p": 0.81}}, "structure": {"cell": {"a": 11.406}, "sites": [["Fr", "8c", 0.25, 0.25, 0.25], ["Mn", "4a", 0, 0, 0], ["I", "24e", 0.2439, 0, 0]], "relaxed_in": "r²SCAN+U+rVV10 (U = 1.7 eV on Mn)", "starting_structure": "a guess, made by putting other elements into another crystal's structure, with its cell estimated from like compounds, by learned potentials and a fit to DFT's volumes"}, "ground_state": {"method": "r²SCAN+U+rVV10", "program": "our DFT code", "energy_above_hull_meV_per_atom": 74, "magnetic_order": "ferromagnetic", "kind_of_order_is_decided_in_this_method": false}, "notes_on_the_results": {"notes": ["Within 1.5 eV of the Fermi level the density of states, per eV and atom and averaged over about 0.1 eV, is highest (1.71) at −0.45 eV. It stays above half of that from −1.68 to −0.08 eV, which reaches beyond those 1.5 eV. Within 1.5 eV of the Fermi level it is lowest (0.000) at the upper end of that range.", "The remaining notes are on the crystal's structure and ground state.", "The magnetic order is undecided, since the orders that were compared may have ended in different structures or states.", "The electrons with a U may settle in several states, and this is the lowest that a search found in this cell.", "The crystal comes out as a metal with its U, which suits insulators: a U favours moments, and an order of charges or orbitals that would open a gap can be missed."]}, "run_times": {"this_property": ["Our DFT code, r²SCAN+U+rVV10 single point with density of states (9 atoms, 6×6×6 k-mesh, 10×10×10 k-mesh for the density of states, spin-polarised): 41 s on 16 vCPUs (Intel Xeon)."]}}